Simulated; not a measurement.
{"formula": "Tl2ScGaI6", "space_group": "R3", "property": "orbital make-up of the electronic states", "method": {"name": "r²SCAN+rVV10, with Löwdin's projections of the states", "program": "our DFT code", "known_error": "In our tests on 61 crystals, our DFT code and VASP agreed within 0.05 eV on a centre and 1 point on a share nine times in ten, but another choice of orbitals often changes a share by 10 to 60% of itself, and typically moves a centre by 0.1 eV, or by 0.3 for an early metal's d and 0.7 for a metal's p."}, "notes": ["Our DFT code projects the states on free atoms' orbitals, made orthogonal by Löwdin's method, and our own script averages over energy, so counts and shares are approximate.", "A shell's centre is the mean energy of the middle 80% of its filled states, over all its element's atoms, and its marks are the means around their 10% and 90% points. Its count includes its share of the bonds, so a formally empty shell has one too.", "Energies are from the valence-band top, and states are counted down to −17 eV. A shell may have gaps between its marks, so its centre is a mean and needn't be a level. Weight in a distant band can pull a mark far out, and the centre too.", "The shares of the highest filled and the lowest empty state are means over any states that are degenerate with them. Those within 0.3 eV can differ, since a flatter band nearby can outweigh that state.", "The rest of the states lies in shells that aren't named, such as most elements' outer s, or in no orbital, as between the atoms. Most metals' empty p shells aren't projected on, so their neighbours' counts and shares take in part of that weight.", "The d shell of Sc is wide enough to take in part of the neighbours' states, so its weight in the filled states can be too high.", "These states are calculated without spin–orbit coupling, which would split I 5p and Tl 6p.", "The remaining notes are on the crystal's structure and ground state.", "The gap of a halide in r²SCAN+rVV10 is typically 25 to 35% too narrow, by our tests."], "structure": {"cell": {"a": 8.334, "c": 19.922}, "sites": [["Tl", "3a", 0, 0, 0], ["Tl", "3a", 0, 0, 0.4844], ["Sc", "3a", 0, 0, 0.705], ["Ga", "3a", 0, 0, 0.21], ["I", "9b", 0.0203, 0.4193, 0.4525], ["I", "9b", 0.0819, 0.7191, 0.2863]], "relaxed_in": "r²SCAN+rVV10", "starting_structure": "a calculated one from the Alexandria database"}, "values": {"filled_shells": {"Tl 6s": {"electrons_per_atom": 2.0, "centre_eV": -4.4, "lower_mark_eV": -5.2, "upper_mark_eV": -1.0}, "Tl 6p": {"electrons_per_atom": 0.9, "centre_eV": null, "lower_mark_eV": null, "upper_mark_eV": -1.3}, "Sc 3d": {"electrons_per_atom": 1.6, "centre_eV": null, "lower_mark_eV": null, "upper_mark_eV": -0.9}, "Ga 4s": {"electrons_per_atom": 1.9, "centre_eV": -3.4, "lower_mark_eV": -5.5, "upper_mark_eV": -0.2}, "Ga 4p": {"electrons_per_atom": 1.1, "centre_eV": null, "lower_mark_eV": null, "upper_mark_eV": -1.5}, "I 5p": {"electrons_per_atom": 5.3, "centre_eV": -1.96, "lower_mark_eV": -3.7, "upper_mark_eV": -0.8}}, "shares_within_0.3_eV_of_the_valence_band_top_percent": {"I 5p": 62, "Ga 4s": 28, "Sc 3d": 4, "Tl 6s": 2, "Tl 6p": 1, "the rest": 3}, "shares_within_0.3_eV_of_the_conduction_band_bottom_percent": {"Sc 3d": 84, "I 5p": 7, "Tl 6p": 4, "Ga 4p": 3, "the rest": 3}, "shares_of_the_highest_filled_state_percent": {"I 5p": 61, "Ga 4s": 32, "Tl 6s": 3, "Tl 6p": 1, "the rest": 2}, "shares_of_the_lowest_empty_state_percent": {"Sc 3d": 81, "Ga 4p": 9, "Tl 6p": 4, "I 5p": 3, "the rest": 4}}, "ground_state": {"method": "r²SCAN+rVV10", "program": "our DFT code", "energy_above_hull_meV_per_atom": 72, "magnetic_order": "none"}, "notes_on_the_results": {"notes": ["Part of Tl 6p lies far down, among the s bands, which pull its lower mark down to −12.3 eV, and can pull its centre too, which comes out at −3.69 eV, so neither is given as a value.", "Part of Sc 3d lies far down, among the s bands, which pull its lower mark down to −7.2 eV, and can pull its centre too, which comes out at −2.33 eV, so neither is given as a value.", "Part of Ga 4p lies far down, among the s bands, which pull its lower mark down to −12.2 eV, and can pull its centre too, which comes out at −4.39 eV, so neither is given as a value."]}, "run_times": {"this_property": ["Our DFT code, r²SCAN+rVV10 single point with density of states (10 atoms, 4×4×4 k-mesh, 8×8×8 k-mesh for the density of states): 66 s on 16 vCPUs (Intel Xeon)."]}}